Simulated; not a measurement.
{"formula": "C6H4KNO3", "space_group": "P2_1/c", "property": "refractive index and optical absorption", "method": {"name": "r²SCAN+rVV10 by independent particles, moved to HSE06's gap, without excitons, local fields, phonons or spin–orbit coupling", "program": "dft", "known_error": "In our tests on 54 crystals with direct gaps over 1.2 eV, it missed the refractive index measured below the gap by 3% on average, while Abbe numbers were about a quarter too high, and absorption near the edge was often only half the measured."}, "notes": ["Local fields would lower the index and the absorption most for light polarised perpendicular to its layers. In our tests on four layered semiconductors, that index less the one within the layers was 0.2 to 0.6 too high, so a large birefringence may be half the real one, and a small one many times too small or of the wrong sign.", "The onsets share the error of HSE06's gap. In our tests on 150 semiconductors to which it gave 1 to 4 eV, HSE06 missed the measured gap by 0.3 eV on average, and was up to about 1 eV too narrow in ionic ones.", "Coordinates of k are in the reciprocal axes of the conventional cell.", "The remaining notes are on the crystal's structure and ground state.", "The gap in r²SCAN+rVV10 is typically 20 to 30% too narrow, by our tests."], "structure": {"cell": {"a": 3.586, "b": 23.703, "c": 8.037, "beta": 110.19}, "sites": [["K", "4e", 0.1628, 0.0257, 0.2072], ["C", "4e", 0.0826, 0.7121, 0.7157], ["C", "4e", 0.1115, 0.6729, 0.8447], ["C", "4e", 0.0842, 0.1205, 0.6986], ["C", "4e", 0.1382, 0.1989, 0.9619], ["C", "4e", 0.3042, 0.1046, 0.8808], ["C", "4e", 0.3211, 0.1478, 0.008], ["O", "4e", 0.1675, 0.5961, 0.0963], ["O", "4e", 0.2827, 0.0424, 0.5811], ["O", "4e", 0.4631, 0.0567, 0.9311], ["N", "4e", 0.0649, 0.0847, 0.5569], ["H", "4e", 0.2263, 0.7528, 0.7496], ["H", "4e", 0.1614, 0.23, 0.0639], ["H", "4e", 0.2768, 0.6816, 0.9829], ["H", "4e", 0.4932, 0.1384, 0.1451]], "relaxed_in": "r²SCAN+rVV10", "starting_structure": "a measured one from the Crystallography Open Database"}, "values": {"refractive_index_at_long_wavelengths": 1.89, "electronic_permittivity": 3.58, "refractive_index_at_589_nm": 2.08, "refractive_index_at_589_nm_by_polarisation": {"along a": 1.66, "along b": 2.07, "perpendicular to the ab plane": 2.44}, "birefringence_at_long_wavelengths": 0.459, "birefringence_at_589_nm": 0.781, "abbe_number": null, "onset_of_direct_absorption_at_1_per_μm_eV": 2.69, "onset_above_band_gap_eV": 0.06, "onset_of_direct_absorption_at_10_per_μm_eV": 2.69, "direct_absorption_at_589_nm_per_μm": 0, "efficiency_of_an_ideal_solar_cell_0.5_μm_thick_by_direct_absorption_percent": 8.2}, "ground_state": {"method": "r²SCAN+rVV10", "program": "dft", "energy_above_hull_meV_per_atom": 417, "magnetic_order": "none"}, "notes_on_the_results": {"notes": ["Every transition is moved up by 0.71 eV, which makes the least direct gap 2.69 eV, as in HSE06. The band gap in HSE06 is 2.63 eV, and without phonons nothing is absorbed between the two.", "The transition across r²SCAN+rVV10's least direct gap, at a point near k = (0.33, 0, −0.53), is weak: its Kane energy 2|p|²/m is 0.21 eV, as a mean over polarisations. Several states lie at each end, and the Kane energy is summed over those at one end. The first transition at that point whose mean Kane energy is 1 eV or more lies 1.92 eV higher. But absorption is strong just above that gap, so the transition across the least direct gap doesn't describe the edge.", "The polarisations' onsets lie close together: their spread, from where one reaches 1 per μm to where all do, is 0.04 eV.", "Up to 10 eV, the mean ε₂, smoothed by 0.1 eV, has 8 peaks, of which the lowest in energy and the most prominent are 4.4 at 2.8 eV, 2.0 at 3.9 eV, 5.8 at 5.7 eV and 2.2 at 7.0 eV.", "The mean index rises by 0.4307 from 656 to 486 nm, for an Abbe number of 2.5, which doesn't count, since the crystal absorbs at or near those wavelengths.", "Sunlight (AM1.5G) offers 4.7 mA/cm² above the band gap of 2.63 eV, of which a film 500 nm thick on a mirror, with no reflection at its front, absorbs 3.8 by direct transitions. With only the radiative loss of a perfect absorber with that gap, a film's efficiency would be 8.2%."]}, "run_times": {"this_property": ["HSE06 single point with band energies (60 atoms, 21 k-points, bands at 10 k-points): 42 s on 32 vCPUs (AMD EPYC).", "r²SCAN+rVV10 single point with independent-particle optics (60 atoms, 28 k-points, 14-point k-mesh for the optics, 271 bands, k·p interpolation between the k-points): 34 s on 16 vCPUs (AMD EPYC).", "r²SCAN+rVV10 single point with independent-particle optics (60 atoms, 28 k-points, 1 k-point for the optics, 79 empty bands): 30 s on 16 vCPUs (AMD EPYC).", "Together these used 39 vCPU-minutes."]}}